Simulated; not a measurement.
{"formula": "ZrV2O7", "space_group": "Pa-3", "property": "electronic permittivity and Born charges", "method": {"name": "HSE06 perturbation theory, with the ions held, on the structure from r²SCAN", "program": "dft", "known_error": "In our tests of HSE06 on 19 crystals without moments, the electronic permittivity was typically 2% from the measured one, and at worst 35% too low."}, "notes": ["The indices and the reflectance, at normal incidence, hold well below the gap and above the vibrations, and the polarisability is by Clausius and Mossotti's relation.", "Tensors have x along a and y in the plane of a and b, and a Born tensor is that of the atom at its site's listed position, with a row for each direction of the field. An element's sites are numbered in the structure's order.", "The structure's stability wasn't tested in HSE06.", "The remaining notes are on the crystal's structure and ground state.", "In our tests on thirteen oxides of pentavalent V, the gap in r²SCAN was from 13% narrower than the measured one to 30% wider, and more often wider."], "values": {"electronic_permittivity": 3.55, "refractive_index": 1.88, "principal_refractive_indices": [1.883, 1.883, 1.883], "birefringence": 0.0, "reflectance_below_the_gap": 0.094, "electronic_polarisability_Å3_per_formula_unit": 19.4, "electronic_permittivity_tensor": [[3.55, 0, 0], [0, 3.55, 0], [0, 0, 3.55]], "born_charges_e": [{"site": "Zr", "mean": 7.66, "tensor": [[7.66, 0.66, -0.84], [-0.84, 7.66, 0.66], [0.66, -0.84, 7.66]]}, {"site": "V", "mean": 4.98, "tensor": [[4.98, 0.14, -0.16], [-0.16, 4.98, 0.14], [0.14, -0.16, 4.98]]}, {"site": "O1", "mean": -2.42, "tensor": [[-2.42, -1.92, -1.93], [-1.93, -2.42, -1.92], [-1.92, -1.93, -2.42]]}, {"site": "O2", "mean": -2.53, "tensor": [[-1.15, -1.1, 0.39], [-1.34, -5.35, 1.18], [0.29, 0.96, -1.1]]}]}, "structure": {"cell": {"a": 8.914}, "sites": [["Zr", "4a", 0, 0, 0], ["V", "8c", 0.3858, 0.3858, 0.3858], ["O", "4b", 0.5, 0.5, 0.5], ["O", "24d", 0.0635, 0.7051, 0.4082]], "relaxed_in": "r²SCAN", "starting_structure": "a calculated one from the Materials Project"}, "ground_state": {"method": "r²SCAN", "program": "dft", "energy_above_hull_meV_per_atom": 0, "magnetic_order": "none"}, "run_times": {"this_property": ["HSE06 single point (40 atoms, 4 k-points): 75 s on 16 vCPUs (Intel Xeon).", "HSE06 DFPT permittivity and Born charges with their ground state (40 atoms, 4 k-points): 5.1 min on 16 vCPUs (AMD EPYC).", "Together these used 1.7 vCPU-hours."]}}